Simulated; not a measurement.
{"step": "Ru(chd)(CO)3* + O* → Ru(CO)3* + cyclo[CH(O)CH2CH2CHCHCH]*", "abbreviations": {"chd": "1,3-cyclohexadiene, C6H8"}, "face": "Ru(10-15)", "about": "Part of a network of reactions for the thermal atomic layer deposition of Ru on itself. The slab was cut from the crystal at rev-vdW-DF2's lattice (a = 2.711, c = 4.276 Å), and is 7.2 Å thick, with its lowest 50% of atoms held. It has narrow (0001) terraces, between steps of both close-packed sorts. In rev-vdW-DF2's tests of this slab with Cl, CO and an adatom, a finer k-mesh than the energies' moved an energy of adsorption by up to 0.01 eV (0.6%), a wider cell (where the site was the same) by 0.01 eV (0.6%), and more held layers by 0.13 eV (7.0%), where the percentages are of those energies' mean size.", "method": "Plane-wave PAW DFT in our DFT code. rev-vdW-DF2 made the structures and vibrations, from starts that learned potentials proposed, and r²SCAN+rVV10, optB88-vdW and RPBE are single points on those structures. optB88-vdW is close kin to rev-vdW-DF2, so their agreement shows little, and RPBE has no dispersion, so it binds large fragments too weakly. A star marks what is adsorbed. Each fragment is alone in its cell on a clean face, where a film that grows is crowded and rough. Energies are electronic, with no zero-point energy unless they say so. The slab is Ru100, with its lowest 50 atoms held, in a cell of 1.69 nm² by 25 Å, with a dipole correction. Its k-mesh is 2×2 shifted for structures and 2×2 shifted for energies, which are extrapolated from a Gaussian smearing of 0.2 eV. Each energy had a search for lower electronic states. rev-vdW-DF2's also tested for a magnet, and the other methods have spin only where it found one. Wavenumbers are with the slab held still, so by the reduced mass the stretch of a bond to one of its atoms is too low, by up to about half where that atom is much the lighter. Reactants and products are each at their lowest found, and apart, from runs that aren't among those timed here. For a metal complex that any cycle doses, a whole silane, H2, O2, O3 and N2O, that is only among the forms in which it lands from the gas. Atoms count as bonded within 1.22 times the sum of their covalent radii plus 0.1 Å, and hollows of different stacking aren't told apart.", "search": "The learned potential PET-MAD began 192 scans, and refined the lowest. Another learned potential climbed from 32 copies of the lowest tops. A second search began from a low pose of Ru(chd)(CO)3* that DFT had relaxed. DFT tried 1 of the lowest paths, and a lower one may exist. Moves between sites and conformers are taken to be faster than the step. One calculator jumped between all these structures, which is the likely cause of any warning on its trajectory's energy. This is a second and harder search, whose top is given in place of the first one's.", "known_errors": ["Against 15 barriers of small molecules on Ru, Rh, Ir and NiAl, derived from measurements (three are those of functionals that match molecular beams, one of them RPBE), the mean absolute error was 0.41 eV (46% of the mean size) in rev-vdW-DF2, 0.50 (55%) in r²SCAN+rVV10, 0.35 (39%) in optB88-vdW and 0.16 (18%) in RPBE. On average rev-vdW-DF2 put the 7 from the gas 0.56 eV (77%) too low, the 5 splittings on the surface 0.29 eV (31%) too low and the 3 recombinations 0.28 eV (22%) too high. In rev-vdW-DF2, 29 differences between them of over 0.2 eV (0.87 on average) were 58% off, and 86% had the right sign. So rev-vdW-DF2 missed our pass mark (0.2 eV and 25%, with differences under 50% off and 85% right in sign). RPBE met it. Trends between faces are barely tested. No measured case had a halogen, a precursor or a large ligand, or was on Mo or a silicide.", "In all 26 whole reactions that were checked against tabulated enthalpies (of metal halides, carbonyls and RuO₄), all four methods put the way from the gaseous precursor to the film too far uphill, by a mean 1.6 to 1.9 eV a molecule (47% to 57% of the mean size). Their spread doesn't show this error, and how it's shared among the steps is unknown.", "A random 162 steps were searched again on PET-MAD alone, about three times as hard and from another seed. In rev-vdW-DF2 its top was over 0.1 eV lower (about 14% of a typical barrier) in 24, and that much higher in 11. Only 10 of the lower ones were converged saddles that lead to the products, and those were at most 0.5 eV lower.", "As a test of the program alone, VASP made r²SCAN+rVV10 single points on the same structures for 1099 steps of smaller fragments without spin. Its barriers differed from our DFT code's by a mean 0.004 eV (0.6% of their mean size), and by at most 0.03."], "outcome": "On the lowest proposed path DFT couldn't converge this step's saddle, so the barrier is only an estimate, which may be too high or too low. The top is no stationary point: DFT relaxed it with its reacting coordinates held where PET-MAD's path was highest, and with springs on any other bond within the adsorbate that was about to part. ", "reaction_energy_eV": {"rev-vdW-DF2": -0.01, "r²SCAN+rVV10": -0.04, "optB88-vdW": -0.02, "RPBE": 0.22, "range": "0.26 eV, of values near zero (0.03 eV without RPBE)", "signs": "differ, but only by RPBE's"}, "in_rev-vdW-DF2": {"apart": {"Ru(chd)(CO)3*": "Ru to 3 Ru; C to 1 Ru (×2); C to 2 Ru (×2); O to 1 Ru (×2)", "O*": "O to 2 Ru", "Ru(CO)3*": "Ru to 5 Ru; C to 1 Ru (×2); O to 1 Ru", "cyclo[CH(O)CH2CH2CHCHCH]*": "O to 3 Ru; C to 1 Ru (×2); C to 2 Ru"}, "at_the_top": {"bonds_to_the_slab_Å": {"Ru1–Ru(s)": [2.51, 2.63, 2.72, 2.79, 2.96], "C2–Ru(s)": [2.38, 2.46], "C4–Ru(s)": [2.17], "C14–Ru(s)": [2.24], "C16–Ru(s)": [2.04, 2.5], "C18–Ru(s)": [2.09], "O19–Ru(s)": [2.35], "C20–Ru(s)": [2.04], "O21–Ru(s)": [2.37], "O22–Ru(s)": [1.96, 2.17]}, "own_bonds_Å": {"C2–C4": 1.45, "C4–C6": 1.49, "C6–C8": 1.51, "C8–C11": 1.53, "C2–C14": 1.43, "C11–C14": 1.51, "Ru1–C16": 2.05, "C16–O17": 1.22, "Ru1–C18": 1.99, "C18–O19": 1.22, "Ru1–C20": 2.05, "C20–O21": 1.22, "C6–O22": 1.67}, "bader_charge_e": -1.95, "bader_charges_e": {"Ru1": 0.44, "C2": -0.16, "C4": -0.11, "C6": 0.25, "C8": 0.04, "C11": 0.04, "C14": -0.12, "C16": 0.53, "O17": -1.09, "C18": 0.56, "O19": -1.11, "C20": 0.56, "O21": -1.1, "O22": -0.84}, "work_function_eV": {"clean": 4.87, "with_it": 4.58}, "d_band_centre_of_the_bonded_atoms_when_clean_eV": -1.43, "largest_move_of_a_slab_atom_Å": 0.25, "structure_Å": "Ru1 0.00 0.00 0.73; C2 3.49 1.83 1.52; H3 2.73 2.63 1.69; C4 3.17 0.50 2.01; H5 2.25 0.43 2.59; C6 4.24 -0.44 2.42; H7 4.12 -0.86 3.42; C8 5.66 -0.04 2.11; H9 5.95 -0.42 1.09; H10 6.37 -0.54 2.78; C11 5.88 1.47 2.13; H12 5.88 1.85 3.17; H13 6.90 1.69 1.74; C14 4.84 2.27 1.36; H15 5.00 3.36 1.39; C16 0.69 -1.92 0.57; O17 0.68 -2.92 1.27; C18 -1.87 -0.51 1.18; O19 -2.86 -0.57 1.89; C20 0.09 1.99 1.24; O21 -0.35 3.01 1.73; O22 3.76 -1.76 1.51; Ru(s) -0.37 0.93 -1.57; Ru(s) 0.96 -1.50 -1.41; Ru(s) -1.70 -1.38 -0.71; Ru(s) 1.64 2.01 -0.09; Ru(s) 2.86 -0.41 0.07; Ru(s) 4.23 1.81 -0.74; Ru(s) -0.34 -3.80 -0.72; Ru(s) -4.19 -1.17 0.05; Ru(s) 0.35 4.35 -0.10; Ru(s) 4.30 -2.77 -0.08"}}, "notes": ["Whatever has over nine atoms other than H is in a wider cell than the rest. Each energy is taken against its own cell's clean slab."], "run_times": ["a search for a fragment's poses with the learned potential PET-MAD (121 atoms): 11,473 s on 16 vCPUs (AMD EPYC 9755).", "a search for a step's saddles with the learned potential PET-MAD, 2 runs (122 atoms): 11,595 to 11,773 s each on 16 vCPUs (AMD EPYC, Intel Xeon 6975P-C).", "rev-vdW-DF2 search for a saddle and its ends in our DFT code, with the learned potential PET-MAD choosing the steps, 2 runs (122 atoms): 2,973 to 5,219 s each on 16 vCPUs (AMD EPYC, AMD EPYC 9755).", "rev-vdW-DF2 relaxation of a slab in our DFT code (100 atoms): 60 s on 16 vCPUs (AMD EPYC).", "rev-vdW-DF2 single point on a slab in our DFT code, with a search for lower electronic states, 3 runs (100 to 122 atoms): 44 to 1,183 s each on 16 vCPUs (AMD EPYC, Intel Xeon).", "r²SCAN+rVV10 single point on a slab in our DFT code, with a search for lower electronic states, 2 runs (100 to 122 atoms): 226 to 300 s each on 16 vCPUs (AMD EPYC).", "optB88-vdW single point on a slab in our DFT code, with a search for lower electronic states, 2 runs (100 to 122 atoms): 54 to 92 s each on 16 vCPUs (AMD EPYC).", "RPBE single point on a slab in our DFT code, with a search for lower electronic states, 2 runs (100 to 122 atoms): 57 to 59 s each on 16 vCPUs (AMD EPYC, Intel Xeon).", "searches for saddles and their ends with a learned potential, and not DFT (122 atoms): 50 s on one shared H100.", "rev-vdW-DF2 relaxation of a held top in our DFT code, with the learned potential PET-MAD choosing the steps (122 atoms): 138 s on 16 vCPUs (AMD EPYC).", "rev-vdW-DF2 force constants of an adsorbate by finite differences in our DFT code, 4 runs (122 atoms): 1,301 to 1,907 s each on 16 vCPUs (AMD EPYC, Intel Xeon)."]}